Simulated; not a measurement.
{"step": "BH2OCH(CH2N(CH3)2)(CH3)* → BHOCH(CH2N(CH3)2)(CH3)* + H*", "face": "Cu(111)", "about": "Part of a network of reactions for the thermal atomic layer deposition of Cu on itself. The slab was cut from the crystal at rev-vdW-DF2's lattice (a = 3.608 Å), and is 6.2 Å thick, with its lowest 50% of atoms held. In rev-vdW-DF2's tests of this slab with Cl, CO and an adatom, a finer k-mesh than the energies' moved an energy of adsorption by up to 0.02 eV (1.4%), a wider cell (where the site was the same) by 0.03 eV (2.2%), and more held layers by 0.04 eV (3.0%), where the percentages are of those energies' mean size.", "method": "Plane-wave PAW DFT in our DFT code. rev-vdW-DF2 made the structures and vibrations, from starts that learned potentials proposed, and r²SCAN+rVV10, optB88-vdW and RPBE are single points on those structures. optB88-vdW is close kin to rev-vdW-DF2, so their agreement shows little, and RPBE has no dispersion, so it binds large fragments too weakly. A star marks what is adsorbed. Each fragment is alone in its cell on a clean face, where a film that grows is crowded and rough. Energies are electronic, with no zero-point energy unless they say so. The slab is Cu64, with its lowest 32 atoms held, in a cell of 0.90 nm² by 25 Å, with a dipole correction. Its k-mesh is 2×2 shifted for structures and 4×4 shifted for energies, which are extrapolated from a Gaussian smearing of 0.2 eV. Each energy had a search for lower electronic states. rev-vdW-DF2's also tested for a magnet, and the other methods have spin only where it found one. Wavenumbers are with the slab held still, so by the reduced mass the stretch of a bond to one of its atoms is too low, by up to about half where that atom is much the lighter. Reactants and products are each at their lowest found, and apart, from runs that aren't among those timed here. Free molecules and solids were relaxed in rev-vdW-DF2 too, in cells and meshes of their own, and each method has one cutoff for them and the slab. Atoms count as bonded within 1.22 times the sum of their covalent radii plus 0.1 Å, and hollows of different stacking aren't told apart.", "search": "The learned potential PET-MAD began 18 scans and 40 guesses with the bonds half made, and refined the lowest, which it also tried at 24 other places. Another learned potential climbed from 32 copies of the lowest tops. DFT tried 4 of the lowest paths, and a lower one may exist. Moves between sites and conformers are taken to be faster than the step. One calculator jumped between all these structures, which is the likely cause of any warning on its trajectory's energy.", "known_errors": ["Against 15 barriers of small molecules on Ru, Rh, Ir and NiAl, derived from measurements (three are those of functionals that match molecular beams, one of them RPBE), the mean absolute error was 0.41 eV (46% of the mean size) in rev-vdW-DF2, 0.50 (55%) in r²SCAN+rVV10, 0.35 (39%) in optB88-vdW and 0.16 (18%) in RPBE. On average rev-vdW-DF2 put the 7 from the gas 0.56 eV (77%) too low, the 5 splittings on the surface 0.29 eV (31%) too low and the 3 recombinations 0.28 eV (22%) too high. In rev-vdW-DF2, 29 differences between them of over 0.2 eV (0.87 on average) were 58% off, and 86% had the right sign. So rev-vdW-DF2 missed our pass mark (0.2 eV and 25%, with differences under 50% off and 85% right in sign). RPBE met it. Trends between faces are barely tested. No measured case had a halogen, a precursor or a large ligand, or was on Mo or a silicide.", "A random 162 steps were searched again on PET-MAD alone, about three times as hard and from another seed. In rev-vdW-DF2 its top was over 0.1 eV lower (about 14% of a typical barrier) in 24, and that much higher in 11. Only 10 of the lower ones were converged saddles that lead to the products, and those were at most 0.5 eV lower.", "As a test of the program alone, VASP made r²SCAN+rVV10 single points on the same structures for 1099 steps of smaller fragments without spin. Its barriers differed from our DFT code's by a mean 0.004 eV (0.6% of their mean size), and by at most 0.03."], "outcome": "The top is a saddle that was converged on DFT's forces, with a negative curvature along its mode. DFT relaxations from its two sides gave the structures before and after it. Those could stop at 0.05 eV/Å, so either may be a shelf and no true minimum.", "in_rev-vdW-DF2": {"apart": {"BH2OCH(CH2N(CH3)2)(CH3)*": "B to 3 Cu; H to 1 Cu (×2)", "BHOCH(CH2N(CH3)2)(CH3)*": "B to 3 Cu; H to 1 Cu", "H*": "H to 3 Cu"}, "along_the_path": {"before": {"eV_against_the_top_on_the_structures_mesh": -0.18, "parting_B1–H2_Å": 1.29, "bonded": "B to 3 Cu; H to 1 Cu (×2)"}, "top": {"eV_against_the_top_on_the_structures_mesh": 0.0, "parting_B1–H2_Å": 1.78, "bonded": "B to 3 Cu; H to 2 Cu; H to 1 Cu"}, "after": {"eV_against_the_top_on_the_structures_mesh": -0.22, "parting_B1–H2_Å": 2.75, "bonded": "B to 3 Cu; H to 3 Cu; H to 1 Cu"}}, "at_the_top": {"bonds_to_the_slab_Å": {"B1–Cu(s)": [2.09, 2.14, 2.32], "H2–Cu(s)": [1.64, 1.83], "H3–Cu(s)": [1.74]}, "own_bonds_Å": {"B1–H3": 1.28, "B1–O4": 1.37, "O4–C5": 1.44, "C5–C7": 1.52, "C5–C11": 1.54, "C11–N14": 1.48, "N14–C15": 1.47, "N14–C19": 1.48}, "bader_charge_e": -0.27, "bader_charges_e": {"B1": 1.22, "O4": -1.3, "C5": 0.47, "C7": 0.03, "C11": 0.3, "N14": -0.93, "C15": 0.3, "C19": 0.29}, "work_function_eV": {"clean": 5.02, "with_it": 3.84}, "d_band_centre_of_the_bonded_atoms_when_clean_eV": -2.44, "largest_move_of_a_slab_atom_Å": 0.23, "wavenumbers_cm-1": "531i 56 61 77 102 115 153 175 218 223 263 268 294 318 350 366 416 429 487 491 528 657 734 824 834 895 908 993 1012 1026 1075 1091 1116 1155 1156 1206 1222 1250 1287 1290 1308 1313 1350 1364 1382 1406 1420 1423 1431 1434 1440 1441 1450 1956 2727 2848 2862 2868 2950 2965 2976 2985 3006 3013 3019 3032", "structure_Å": "B1 0.00 0.00 1.62; H2 1.73 0.09 1.18; H3 -0.20 1.25 1.79; O4 -0.14 -0.63 2.83; C5 0.22 -2.01 3.03; H6 0.01 -2.56 2.08; C7 -0.68 -2.54 4.13; H8 -1.73 -2.46 3.83; H9 -0.45 -3.60 4.35; H10 -0.53 -1.96 5.05; C11 1.73 -2.09 3.31; H12 2.20 -1.15 2.99; H13 1.90 -2.19 4.41; N14 2.44 -3.19 2.62; C15 1.92 -4.50 3.04; H16 1.97 -4.61 4.14; H17 0.88 -4.63 2.71; H18 2.52 -5.30 2.58; C19 3.86 -3.11 3.00; H20 3.98 -3.21 4.10; H21 4.43 -3.91 2.50; H22 4.27 -2.14 2.68; Cu(s) -1.48 -0.83 0.03; Cu(s) -0.31 1.44 0.06; Cu(s) 1.05 -0.83 0.01; Cu(s) 2.35 1.38 0.04"}}, "notes": ["In RPBE the reactant lies above the free molecule at this structure, so that method's rates here mean little.", "No barrier was sought between the gas and its adsorbed state."], "run_times": ["a search for a fragment's poses with the learned potential PET-MAD (86 atoms): 583 s on 16 vCPUs (AMD EPYC).", "a search for a step's saddles with the learned potential PET-MAD (86 atoms): 514 s on 16 vCPUs (AMD EPYC).", "rev-vdW-DF2 search for a saddle and its ends in our DFT code, with the learned potential PET-MAD choosing the steps, 2 runs (86 atoms): 431 to 1,972 s each on 16 vCPUs (Intel Xeon).", "rev-vdW-DF2 relaxation of a slab in our DFT code (64 atoms): 33 s on 16 vCPUs (AMD EPYC).", "rev-vdW-DF2 single point on a slab in our DFT code, with a search for lower electronic states, 3 runs (64 to 86 atoms): 22 to 415 s each on 16 vCPUs (AMD EPYC, Intel Xeon).", "r²SCAN+rVV10 single point on a slab in our DFT code, with a search for lower electronic states, 2 runs (64 to 86 atoms): 210 to 496 s each on 16 vCPUs (AMD EPYC, Intel Xeon).", "optB88-vdW single point on a slab in our DFT code, with a search for lower electronic states, 2 runs (64 to 86 atoms): 73 to 82 s each on 16 vCPUs (AMD EPYC, Intel Xeon).", "RPBE single point on a slab in our DFT code, with a search for lower electronic states, 2 runs (64 to 86 atoms): 50 to 236 s each on 16 vCPUs (AMD EPYC, Intel Xeon).", "searches for saddles and their ends with a learned potential, and not DFT (86 atoms): 21 s on one shared H100.", "rev-vdW-DF2 force constants of an adsorbate by finite differences in our DFT code, 4 runs (86 atoms): 563 to 697 s each on 16 vCPUs (AMD EPYC)."]}